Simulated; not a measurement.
{"formula": "Ta5VMn4", "space_group": "P4/mmm", "property": "electric field gradients and quadrupole couplings", "method": {"name": "r²SCAN", "program": "dft", "known_error": "In our tests on 74 crystals, none a known magnet or with a U, 83 quadrupole couplings lay typically 10% from the measured ones, but small ones can be far off, and in four salts with nearly degenerate d orbitals Fe's Mössbauer splittings were mostly 1.6 to 3 times too large."}, "notes": ["The gradients are for atoms at rest. Vzz is the tensor's principal value of largest size. A coupling is the size of eQVzz/h, for the isotope's tabulated quadrupole moment Q (Stone, IAEA, INDC(NDS)-0833, 2021). A site's number counts its element's sites in the structure's order.", "Spin–orbit coupling is left out, which can move the gradients at and beside Ta. In our tests it moved some heavy elements' by next to nothing, and Bi's in Bi₂Se₃ by over half.", "The gradients are those of the magnetic state, whose order, uneven filling of the orbitals or slight distortion can give a site a gradient or an asymmetry that the structure's symmetry forbids. Where it makes a site's atoms differ, the largest is given. An NQR line leaves out the hyperfine field of that order, which would split it.", "The remaining notes are on the crystal's structure and ground state.", "r²SCAN can give a metal moments that are too large, or that the real one lacks, and can choose the wrong order."], "caution": "Some of these results are doubtful; see the notes after them.", "structure": {"cell": {"a": 3.055, "c": 15.477}, "sites": [["Ta", "1a", 0, 0, 0], ["Ta", "2g", 0, 0, 0.1964], ["Ta", "2g", 0, 0, 0.3927], ["V", "1d", 0.5, 0.5, 0.5], ["Mn", "2h", 0.5, 0.5, 0.0981], ["Mn", "2h", 0.5, 0.5, 0.2945]], "relaxed_in": "r²SCAN", "starting_structure": "a calculated one from the Alexandria database"}, "values": {"sites": {"Ta1": {"Vzz_1e21_V_per_m2": null}, "Ta2": {"Vzz_1e21_V_per_m2": null}, "Ta3": {"Vzz_1e21_V_per_m2": 2.56, "asymmetry": 0.0, "isotope": "181Ta", "quadrupole_coupling_size_MHz": 197, "highest_NQR_line_MHz": 42.1}, "V": {"Vzz_1e21_V_per_m2": 2.0, "asymmetry": 0.0, "Vzz_axis": "along c", "isotope": "51V", "quadrupole_coupling_size_MHz": 2.52, "highest_NQR_line_MHz": 0.54}, "Mn1": {"Vzz_1e21_V_per_m2": -0.27, "asymmetry": 0.0, "isotope": "55Mn", "quadrupole_coupling_size_MHz": 2.14, "highest_NQR_line_MHz": 0.643}, "Mn2": {"Vzz_1e21_V_per_m2": -0.88, "asymmetry": 0.0, "isotope": "55Mn", "quadrupole_coupling_size_MHz": 7.0, "highest_NQR_line_MHz": 2.1}}}, "ground_state": {"method": "r²SCAN", "program": "dft", "energy_above_hull_meV_per_atom": 32, "magnetic_order": "antiferromagnetic"}, "notes_on_the_results": {"notes": ["In 10²¹ V/m², Vzz comes out as +0.13 (asymmetry 0.00) at Ta1 and −0.39 (asymmetry 0.00) at Ta2. That isn't given as a value, since it changes much with the k-points.", "By Löwdin's projections, V's d orbitals hold 3.96 electrons, and dxy + dx²−y² − (dxz + dyz)/2 − dz² is −0.02, with z along the axis of Vzz. These counts move charge from anions to cations, so they compare only between sites with like neighbours, and to about 0.03 electron. A positive imbalance makes Vzz more positive, but uneven p orbitals, which aren't counted, often outweigh it.", "At Ta3, Mn1 and Mn2, a coarser mesh of k-points may change the gradient by up to a quarter, or by 0.04 × 10²¹ V/m² where it is small."]}, "run_times": {"this_property": ["r²SCAN single point with electric field gradients, 2 runs (20 atoms, spin-polarised): 38 s (324 k-points) and 58 s (726 k-points) on 16 vCPUs (AMD EPYC).", "r²SCAN single point (20 atoms, 324 k-points, spin-polarised): 45 s on 16 vCPUs (AMD EPYC).", "Together these used 38 vCPU-minutes."]}}